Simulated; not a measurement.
{"formula": "Rb3KVCl6", "space_group": "R-3c", "property": "refractive index and optical absorption", "method": {"name": "r²SCAN+U+rVV10 by independent particles, moved to HSE06's gap, without excitons, local fields, phonons or spin–orbit coupling", "program": "dft", "known_error": "We have no test on magnets, and in our tests on 54 other crystals with direct gaps over 1.2 eV, it missed the refractive index measured below the gap by 3% on average."}, "notes": ["In a magnet one shift for all transitions is crude, and those within an ion's own shell, which colour many such crystals, are missing.", "The onsets share the error of HSE06's gap. In our tests on 44 magnetic insulators of 3d metals, HSE06 missed the measured gap, mostly an edge of absorption, by 0.7 eV on average, and was usually too wide.", "The remaining notes are on the crystal's structure and ground state.", "In our tests on five chlorides and bromides, the gap in r²SCAN with a U was up to 1.5 eV too narrow.", "r²SCAN+U+rVV10 can choose the wrong magnetic order, or give one to a crystal that really has none."], "caution": "The crystal's structure or ground state is in some doubt; see the notes after the results.", "values": {"refractive_index_at_long_wavelengths": 1.64, "electronic_permittivity": 2.68, "refractive_index_at_589_nm": 1.66, "refractive_index_at_589_nm_by_polarisation": {"across c": 1.65, "along c": 1.66}, "birefringence_at_long_wavelengths": 0.008, "birefringence_at_589_nm": 0.009, "abbe_number": 45, "onset_of_direct_absorption_at_1_per_μm_eV": 4.31, "onset_above_band_gap_eV": 0.07, "onset_of_direct_absorption_at_10_per_μm_eV": 6.59, "direct_absorption_at_589_nm_per_μm": 0, "efficiency_of_an_ideal_solar_cell_0.5_μm_thick_by_direct_absorption_percent": 0.0}, "structure": {"cell": {"a": 12.23, "c": 14.894}, "sites": [["Rb", "18e", 0.3709, 0, 0.25], ["K", "6a", 0, 0, 0.25], ["V", "6b", 0, 0, 0], ["Cl", "36f", 0.0241, 0.1789, 0.4006]], "relaxed_in": "r²SCAN+U+rVV10 (U = 1 eV on V)", "starting_structure": "a guess, made by putting other elements into another crystal's structure, and relaxing or resizing it with learned potentials"}, "ground_state": {"method": "r²SCAN+U+rVV10", "program": "dft", "energy_above_hull_meV_per_atom": 0, "magnetic_order": "antiferromagnetic", "kind_of_order_is_decided_in_this_method": false}, "notes_on_the_results": {"notes": ["Every transition is moved up by 0.77 eV, which makes the least direct gap 4.26 eV, as in HSE06. The band gap in HSE06 is 4.24 eV, and without phonons nothing is absorbed between the two.", "The transition across r²SCAN+U+rVV10's least direct gap, at Γ, is forbidden or nearly so: its Kane energy 2|p|²/m is under 0.01 eV. The first transition at that point whose mean Kane energy is 1 eV or more lies 2.28 eV higher.", "Up to 11 eV, the mean ε₂, smoothed by 0.1 eV, has peaks of 1.3 at 6.9 eV, 3.2 at 8.1 eV, 2.7 at 9.0 eV and 3.1 at 10.0 eV.", "The remaining notes are on the crystal's structure and ground state.", "The magnetic order is undecided, since the lowest states are too close to rank with confidence. The spins lie 7.4 Å or more apart and hardly couple, so they would be paramagnetic at all but the lowest temperatures.", "The gap depends on the order: in r²SCAN+U+rVV10 and on the same k-points, another state, with a net moment of 3.0 μB per formula unit, has a gap that is 0.07 eV narrower."]}, "run_times": {"this_property": ["HSE06 single point with band energies (22 atoms, 3×3×3 k-mesh, bands at 3 k-points, spin-polarised): 1.8 min on 16 vCPUs (Intel Xeon).", "r²SCAN+U+rVV10 single point with independent-particle optics (22 atoms, 54 k-points, 214 bands, k·p interpolation between the k-points, spin-polarised): 80 s on 16 vCPUs (Intel Xeon).", "r²SCAN+U+rVV10 single point with independent-particle optics (22 atoms, 54 k-points, 1 k-point for the optics, 58 empty bands, spin-polarised): 64 s on 16 vCPUs (Intel Xeon).", "Together these used 67 vCPU-minutes."]}}